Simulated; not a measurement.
{"formula": "GdPtGe", "space_group": "Pnma", "property": "electric field gradients and quadrupole couplings", "method": {"name": "r²SCAN", "program": "dft", "known_error": "These runs use the DFT code's usual PAW data, as the ground state did."}, "notes": ["The gradients are for atoms at rest. Vzz is the tensor's principal value of largest size. A coupling is the size of eQVzz/h, for the isotope's tabulated quadrupole moment Q (Stone, IAEA, INDC(NDS)-0833, 2021).", "Spin–orbit coupling is left out, which can move the gradients at and beside Gd and Pt. In our tests it moved some heavy elements' by next to nothing, and Bi's in Bi₂Se₃ by over half.", "The gradient at Gd is less sure than the known error says: in our tests on three metals, Gd's was 0.4 to 1.6 times the measured one.", "We haven't compared a gradient at Pt with measurement, so the known error doesn't cover it.", "The gradients are those of the magnetic state, whose order, uneven filling of the orbitals or slight distortion can give a site a gradient or an asymmetry that the structure's symmetry forbids. Where it makes a site's atoms differ, the largest is given. An NQR line leaves out the hyperfine field of that order, which would split it.", "The remaining notes are on the crystal's structure and ground state.", "A real form can lie above another if it is made at high pressure or temperature. DFT can also misrank two forms, as r²SCAN puts rutile above anatase, and hcp Co above bcc.", "r²SCAN can choose the wrong magnetic order in a metal."], "caution": "Some of these results are doubtful; see the notes after them.", "values": {"sites": {"Gd": {"Vzz_1e21_V_per_m2": 1.66, "asymmetry": 0.56, "isotope": "155Gd", "quadrupole_coupling_size_MHz": 51.0, "highest_NQR_line_MHz": 26.8}, "Pt": {"Vzz_1e21_V_per_m2": 15.2, "asymmetry": 0.35, "Vzz_axis": "along a (towards a neighbouring Ge)"}, "Ge": {"Vzz_1e21_V_per_m2": 6.88, "asymmetry": 0.11, "isotope": "73Ge", "quadrupole_coupling_size_MHz": 32.6, "highest_NQR_line_MHz": 5.43}}}, "structure": {"cell": {"a": 7.117, "b": 4.384, "c": 7.607}, "sites": [["Gd", "4c", 0.004, 0.25, 0.2045], ["Pt", "4c", 0.2956, 0.25, 0.916], ["Ge", "4c", 0.1888, 0.25, 0.5881]], "relaxed_in": "r²SCAN", "starting_structure": "a calculated one from the Materials Project"}, "ground_state": {"method": "r²SCAN", "program": "dft", "energy_above_hull_meV_per_atom": 14, "magnetic_order": "antiferromagnetic", "kind_of_order_is_decided_in_this_method": false}, "notes_on_the_results": {"notes": ["By Löwdin's projections in the DFT code, Pt's d orbitals hold 8.94 electrons, and dxy + dx²−y² − (dxz + dyz)/2 − dz² is −0.04, with z along the axis of Vzz. These counts move charge from anions to cations, so they compare only between sites with like neighbours, and to about 0.03 electron. A positive imbalance makes Vzz more positive, but uneven p orbitals, which aren't counted, often outweigh it.", "The gradient at Pt is what is left of large parts that cancel.", "At Gd and Ge, a coarser mesh of k-points may change the gradient by up to a quarter, or by 0.04 × 10²¹ V/m² where it is small.", "The remaining notes are on the crystal's structure and ground state.", "The crystal lies 14 meV per atom above another structure of this formula, one built by analogy with a form of SmPtGe, in space group Pmmn.", "The magnetic order is undecided, since the lowest states are too close to rank with confidence."]}, "run_times": {"this_property": ["r²SCAN single point with electric field gradients (24 atoms, 420 k-points, spin-polarised): 5.9 min on 16 vCPUs (Intel Xeon).", "r²SCAN single point with electric field gradients on a coarser k-mesh as a check (24 atoms, 200 k-points, spin-polarised): 4.8 min on 16 vCPUs (Intel Xeon).", "r²SCAN single point (24 atoms, 192 k-points, spin-polarised): 3.8 min on 16 vCPUs (AMD EPYC).", "Together these used 3.9 vCPU-hours."]}}